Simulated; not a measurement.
{"formula": "Pd5GeP", "space_group": "P4/mmm", "property": "Bader charges", "method": {"name": "r²SCAN, with Bader's analysis of the density", "program": "our DFT code", "known_error": "In our tests on over 100 crystals, our DFT code's and VASP's mean charges of an element differed by 0.01 e in the median, and by about 0.3 e at most, in perchlorates, where our DFT code's match a calculation with all the electrons."}, "notes": ["Sites are numbered by element in the order of the structure's list, and are given only where an element's atoms differ by 0.05 e or more.", "A Bader charge is not an oxidation state: in a salt it's usually smaller, and in an alloy it also counts how the atoms share the space.", "Our own script averages the atoms' charges, and gives any maximum of the density on a bond between two like atoms of a non-metal or metalloid to those atoms.", "Electrons between the atoms, as in an electride, count as an atom's unless the density has a maximum there."], "structure": {"cell": {"a": 3.899, "c": 6.858}, "sites": [["Pd", "1a", 0, 0, 0], ["Pd", "4i", 0, 0.5, 0.293], ["Ge", "1c", 0.5, 0.5, 0], ["P", "1b", 0, 0, 0.5]], "relaxed_in": "r²SCAN", "starting_structure": "a calculated one from the Alexandria database"}, "values": {"mean_charges_e": {"Pd": -0.09, "Ge": 0.41, "P": 0.05}, "charges_of_unlike_sites_e": {"Pd1": -0.21, "Pd2": -0.06}, "mean_basin_volumes_Å3": {"Pd": 15.5, "Ge": 14.2, "P": 12.3}}, "ground_state": {"method": "r²SCAN", "program": "our DFT code", "energy_above_hull_meV_per_atom": 58, "magnetic_order": "none"}, "run_times": {"this_property": ["Our DFT code, r²SCAN single point with Bader charges (7 atoms, 810 k-points): 23 s on 4 vCPUs (AMD EPYC)."]}}